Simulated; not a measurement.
{"title": "Co-reactant's ligand exchange, on β-Si₃N₄(0001) with 6.0 NH₂ and 6.0 NH per nm²: first WF₆ binds at N–H and loses F as HF; and in this step NH₃ replaces the grafted group's F with NH₂, releasing HF", "sort": "co-reactant's ligand exchange", "process": "Steps of this sort occur in a co-reactant's half-cycle of atomic layer deposition. These molecules and this surface are one of many combinations that were calculated for comparison, and need not be a working process.", "equation": "N–WF₅* + NH₃ → N–WF₄(NH₂)* + HF", "notation": "A star marks what is bound to the surface. The atoms before a grafted atom count the surface's hydrogens that its ligands have taken, and it may be bonded to more.", "surface": "β-Si₃N₄(0001) with 6.0 NH₂ and 6.0 NH per nm², carrying the product of N–H* + WF₆ → N–WF₅* + HF. Its W atom is bonded to one N of the face's own. Beyond those equations, a proton has moved between the face's own groups, making an NH₂ bonded to two Si", "molecules": ["WF₆, tungsten hexafluoride", "NH₃, ammonia", "HF, hydrogen fluoride"], "series": [{"series": "on several surfaces: first WF₆ binds at X–H and loses F as HF; and in this step NH₃ replaces the grafted group's F with NH₂, releasing HF", "what_changes": "the surface", "here": "β-Si₃N₄(0001) with 6.0 NH₂ and 6.0 NH per nm²"}, {"series": "on β-Si₃N₄(0001) with 6.0 NH₂ and 6.0 NH per nm²: first MF₆ binds at N–H and loses F as HF; and in this step NH₃ replaces the grafted group's F with NH₂, releasing HF", "what_changes": "the central atom M", "here": "W"}, {"series": "on β-Si₃N₄(0001) with 6.0 NH₂ and 6.0 NH per nm²: first WF₆ binds at N–H and loses F as HF; and in this step HY replaces the grafted group's F with Y, releasing HF", "what_changes": "the molecule HY", "here": "NH₃"}, {"series": "on β-Si₃N₄(0001) with 6.0 NH₂ and 6.0 NH per nm²: first WF₆ binds at N–H and loses F as HF; and in this step NH₃ replaces the grafted group's F with NH₂, releasing HF, with or without a helper, whose own adsorption counts in energies from the gas", "what_changes": "the helping molecule", "here": "none"}, {"series": "on β-Si₃N₄(0001) with 6.0 NH₂ and 6.0 NH per nm²: NH₃ replaces one F of grafted WF₆ after another", "what_changes": "the number of ligands already replaced", "here": 0}], "method": {"slab": "The slab was cut from the bulk crystal, with five atomic planes. Its lowest layers are held at the bulk's places, and their cut bonds are capped with H. Its top was annealed with the learned potential PET-MAD-S 1.6, and r²SCAN+rVV10 then chose among several forms. The cell has r²SCAN+rVV10's own lattice constants. The crystal's own narrow channels run straight through the slab, to its held back. For this record DFT relaxed all but the 60 held atoms of the slab's 164 (WSi₄₅N₆₉H₄₄F₅), in a periodic cell of 13.16 by 13.16 Å at 120° (1.50 nm²) that is 25 Å high.", "dft": "Plane-wave PAW DFT in our DFT code, with a cutoff of 570 eV (around which the plane waves fade out), the Γ point alone, Gaussian smearing of 0.01 eV and a dipole correction. Each gas is one molecule in a box, at the same cutoff. Structures were converged on r²SCAN+rVV10's own forces, to 0.03 eV/Å unless a doubt says otherwise, by our optimiser, in which a learned potential only chooses the next point. Each energy is then a single point with a search for lower electronic states, magnetic ones included. The values in HSE06-D3(BJ), rev-vdW-DF2, RPBE and ωB97M-V are such single points on r²SCAN+rVV10's structures, and not those methods' own minima or saddles. RPBE has no dispersion term, so can put a state that dispersion binds, as it does a large adsorbed molecule, far too high.", "search": "Paths were searched with the potential PET-MAD (PET-MAD-S 1.6, learned from r²SCAN without spin), with D3(BJ) added. From 16 choices of reacting atoms it relaxed 224 poses with the bonds half made, tried to climb from 32 of them to saddles, and drove the bonds from 20 other starts, and found 37 paths, repeats included. The choices were of these sorts: at the grafted W, with the molecule's hydrogen going straight to the F; at the grafted W, with the proton brought to an NH bonded to two Si; at the grafted W, with the proton brought to an NH₂ bonded to one Si. A second learned potential made 165 further searches for saddles and relaxed 200 poses of the adsorbed gas. 8 of the lowest paths were then tried in DFT. The record gives one that runs downhill from the gas if there is one, and otherwise the lowest, preferring those without side reactions. Each saddle has a negative curvature in DFT, and was followed down on both sides. A lower path, or another reaction altogether, may exist. Any barrier between the gas and the path's start wasn't searched for in DFT.", "zero_point_terms": "They are harmonic, from the vibrations of 11 atoms at and around the reacting bonds, with all the others held. Each is for r²SCAN+rVV10's own states, and needn't suit a method whose value is between others.", "warnings": "The optimiser's points go through the program's interface for dynamics, which can warn of a trajectory's energy whenever the search jumps to an unrelated structure. A real change of electronic state at a given structure shows against its single point, and is then listed as a doubt."}, "known_errors": ["This sort of step missed our check against measurements. Against 4 measured apparent activation energies, of silanes with silica's OH and of water with Al–CH₃, with zero-point terms added, r²SCAN+rVV10 was off by 0.27 eV on average (31% of their mean size), and too low in 2. On the same structures the error was 0.26 eV (30%) in HSE06-D3(BJ), 0.28 eV (33%) in rev-vdW-DF2, 0.48 eV (56%) in RPBE. Of 5 differences over 0.3 eV between those cases, r²SCAN+rVV10 had the right sign in 3, and was off by 0.45 eV (55%) on average. One reference was measured in supercritical CO₂, and one is our slope through two measured rates. No barrier of a metal precursor, or on a nitride, was checked. As a rough test of energies, one molecule's ligand exchanges in r²SCAN+rVV10 released this share of a whole cycle's measured heat, which includes the film's condensation: 72% for Al₂O₃.", "In 97 random steps of this kind, searched with one potential, a second search with twice the tries found a path more than 0.1 eV lower, or one with no barrier, in 16, where barriers averaged 0.9 eV. Three slower ones hadn't ended, and neither search can find a mechanism that wasn't among its routes.", "On our structures, mostly of non-metals, VASP's single points repeated 133 of r²SCAN+rVV10's barriers to 0.008 eV on average (1% of their mean size), and 159 reaction energies to 0.012 eV (1%). A finer k-mesh moved such values by under 0.01 eV on average (under 1%), and by 0.17 eV at most.", "Energies are electronic ones, extrapolated to no smearing, with no zero-point, thermal or entropy terms and no spin–orbit coupling. They hold for this slab and coverage, and the slab's size wasn't varied for this case."], "reacting_bonds": {"site_and_mechanism": "at the grafted W, with the molecule's hydrogen going straight to the F", "bonds_to_form": ["W159–N165"], "bonds_to_break": ["N165–H166", "W159–F163"], "pairs_that_the_search_drew_together": ["H166–F163"]}, "outcome": "Two saddles were found on the path. The path's largest rise is from the adsorbed complex to the products apart.", "values": [{"quantity": "barrier", "definition": "The energy of saddle 1 less that of the adsorbed complex. It's the path's largest rise from a minimum to a later saddle. The path itself starts 0.06 eV above the latter, and no barrier between those two was calculated.", "eV": {"r²SCAN+rVV10": 0.79, "HSE06-D3(BJ)": 0.79, "rev-vdW-DF2": 0.74, "RPBE": 0.92, "ωB97M-V": 0.88}, "agreement": "The slab's 4 methods with dispersion span 0.14 eV, or 18% of r²SCAN+rVV10's value.", "zero_point_term_to_add_eV": {"r²SCAN+rVV10": 0.04}}, {"quantity": "saddle's energy from the gas", "definition": "The energy of saddle 1 less that of the reactants apart. It's negative where the saddle lies below the gas's level.", "eV": {"r²SCAN+rVV10": 0.31, "HSE06-D3(BJ)": 0.37, "rev-vdW-DF2": 0.36, "RPBE": 0.99, "ωB97M-V": 0.39}, "agreement": "The slab's 4 methods with dispersion agree on the sign, and span 0.08 eV, or 26% of r²SCAN+rVV10's value. RPBE, without dispersion, has the same sign as r²SCAN+rVV10.", "zero_point_term_to_add_eV": {"r²SCAN+rVV10": 0.12}}, {"quantity": "reverse barrier", "definition": "The energy of saddle 1 less that of the path's end. It's the largest such rise on the way back from the path's end.", "eV": {"r²SCAN+rVV10": 0.24, "HSE06-D3(BJ)": 0.3, "rev-vdW-DF2": 0.24, "RPBE": 0.35, "ωB97M-V": 0.28}, "agreement": "The slab's 4 methods with dispersion span 0.06 eV, or 25% of r²SCAN+rVV10's value.", "zero_point_term_to_add_eV": {"r²SCAN+rVV10": 0.05}}, {"quantity": "largest rise", "definition": "Each method's own largest rise from one state to a later one, between the reactants and the products, among the states that it calculated. In r²SCAN+rVV10 it's from the adsorbed complex to the products apart.", "eV": {"r²SCAN+rVV10": 1.18, "HSE06-D3(BJ)": 1.01, "rev-vdW-DF2": 1.03, "RPBE": 0.99, "ωB97M-V": 1.12}, "agreement": "The slab's 4 methods with dispersion span 0.17 eV, or 14% of r²SCAN+rVV10's value.", "zero_point_term_to_add_eV": {"r²SCAN+rVV10": -0.09}}, {"quantity": "adsorption energy", "definition": "The energy of the adsorbed complex less that of the reactants apart. It's negative where the gas binds, before it reacts. Only places near the reacting sites were searched.", "eV": {"r²SCAN+rVV10": -0.48, "HSE06-D3(BJ)": -0.43, "rev-vdW-DF2": -0.38, "RPBE": 0.07, "ωB97M-V": -0.49}, "agreement": "The slab's 4 methods with dispersion agree on the sign, and span 0.11 eV, or 23% of r²SCAN+rVV10's value. RPBE, without dispersion, has the opposite sign to r²SCAN+rVV10.", "zero_point_term_to_add_eV": {"r²SCAN+rVV10": 0.08}}, {"quantity": "reaction energy", "definition": "The energy of the products apart less that of the reactants apart. It's negative where the step releases energy. The surface after was relaxed from this path's end, and may not be in its lowest form.", "eV": {"r²SCAN+rVV10": 0.7, "HSE06-D3(BJ)": 0.58, "rev-vdW-DF2": 0.65, "RPBE": 0.85, "ωB97M-V": 0.63}, "agreement": "The slab's 4 methods with dispersion agree on the sign, and span 0.12 eV, or 17% of r²SCAN+rVV10's value. RPBE, without dispersion, has the same sign as r²SCAN+rVV10.", "zero_point_term_to_add_eV": {"r²SCAN+rVV10": -0.01}}, {"quantity": "reaction energy to the lowest product found", "definition": "The same equation's energy, to the lowest product of a separate search over sites and conformers, which a learned potential proposed and DFT relaxed. No path to that product was calculated. This case's series take this value. Its route or site, before it relaxed: at the grafted W, with the proton brought to an NH bonded to two Si. In it N104 is bonded to H128, Si91 and Si68; W159 is bonded to N151, F163, F161, F164, N165 and F162; N165 is bonded to H168, H167 and W159. It's the lower of the two in r²SCAN+rVV10, but in RPBE the product of the plain reaction energy lies lower.", "eV": {"r²SCAN+rVV10": 0.64, "HSE06-D3(BJ)": 0.57, "rev-vdW-DF2": 0.64, "RPBE": 0.95, "ωB97M-V": 0.53}, "agreement": "The slab's 4 methods with dispersion agree on the sign, and span 0.11 eV, or 17% of r²SCAN+rVV10's value. RPBE, without dispersion, has the same sign as r²SCAN+rVV10."}, {"quantity": "reaction energy before anything leaves", "definition": "The energy of the path's end less that of the reactants apart.", "eV": {"r²SCAN+rVV10": 0.07, "HSE06-D3(BJ)": 0.06, "rev-vdW-DF2": 0.12, "RPBE": 0.63, "ωB97M-V": 0.11}, "agreement": "The slab's 4 methods with dispersion agree on the sign, and span 0.06 eV. RPBE, without dispersion, has the same sign as r²SCAN+rVV10.", "zero_point_term_to_add_eV": {"r²SCAN+rVV10": 0.07}}, {"quantity": "desorption energy of what leaves", "definition": "The energy of the products apart less that of the path's end. It includes the surface's relaxation afterwards, and no barrier to it was searched for.", "eV": {"r²SCAN+rVV10": 0.63, "HSE06-D3(BJ)": 0.52, "rev-vdW-DF2": 0.53, "RPBE": 0.21, "ωB97M-V": 0.51}, "agreement": "The slab's 4 methods with dispersion agree on the sign, and span 0.12 eV, or 19% of r²SCAN+rVV10's value. RPBE, without dispersion, has the same sign as r²SCAN+rVV10.", "zero_point_term_to_add_eV": {"r²SCAN+rVV10": -0.08}}], "rate_constants": {"about": "log₁₀ of rates in s⁻¹ over one saddle at one site, by harmonic transition-state theory. Each takes its method's energies, and r²SCAN+rVV10's quantum vibrations of the atoms that the zero-point terms cover, with those under 50 cm⁻¹ raised to that. The spread is that of the methods with dispersion. It isn't the whole error, since tunnelling, other paths, anharmonic motion and the other atoms' entropy are left out. None is given where a barrier is too low for the theory, or from a molecule that the method binds by under 3kT. They haven't been checked against measurements, and aren't rates of growth or etching.", "tables": [{"of": "From the gas over saddle 1. It's for a free site and an ideal gas at 1 Torr, and holds while adsorbed molecules mostly desorb again. None is given where they would mostly fill the site. The products lie above this saddle, so the whole step can be far slower.", "rates": [{"celsius": 100, "log10_per_second": {"r²SCAN+rVV10": -4.5, "HSE06-D3(BJ)": -5.2, "rev-vdW-DF2": -5.2, "RPBE": -13.6, "ωB97M-V": -5.5}, "spread_in_decades": 1.0}, {"celsius": 200, "log10_per_second": {"r²SCAN+rVV10": -3.4, "HSE06-D3(BJ)": -4.0, "rev-vdW-DF2": -3.9, "RPBE": -10.5, "ωB97M-V": -4.2}, "spread_in_decades": 0.8}, {"celsius": 300, "log10_per_second": {"r²SCAN+rVV10": -2.7, "HSE06-D3(BJ)": -3.1, "rev-vdW-DF2": -3.1, "RPBE": -8.6, "ωB97M-V": -3.3}, "spread_in_decades": 0.6}, {"celsius": 400, "log10_per_second": {"r²SCAN+rVV10": -2.2, "HSE06-D3(BJ)": -2.5, "rev-vdW-DF2": -2.5, "RPBE": -7.2, "ωB97M-V": -2.7}, "spread_in_decades": 0.5}]}, {"of": "From the adsorbed complex over saddle 1. The molecule can desorb instead, so this doesn't rank gases by how readily they react. The products lie above this saddle, so the whole step can be far slower.", "rates": [{"celsius": 100, "log10_per_second": {"r²SCAN+rVV10": 0.0, "HSE06-D3(BJ)": 0.0, "rev-vdW-DF2": 0.6, "RPBE": null, "ωB97M-V": -1.2}, "spread_in_decades": 1.8}, {"celsius": 200, "log10_per_second": {"r²SCAN+rVV10": 2.2, "HSE06-D3(BJ)": 2.2, "rev-vdW-DF2": 2.7, "RPBE": null, "ωB97M-V": 1.3}, "spread_in_decades": 1.4}, {"celsius": 300, "log10_per_second": {"r²SCAN+rVV10": 3.6, "HSE06-D3(BJ)": 3.6, "rev-vdW-DF2": 4.1, "RPBE": null, "ωB97M-V": 2.9}, "spread_in_decades": 1.2}, {"celsius": 400, "log10_per_second": {"r²SCAN+rVV10": 4.6, "HSE06-D3(BJ)": 4.6, "rev-vdW-DF2": 5.0, "RPBE": null, "ωB97M-V": 4.0}, "spread_in_decades": 1.0}]}, {"of": "Backwards from the path's end over saddle 1. The molecule can desorb instead, so this doesn't rank gases by how readily they react.", "rates": [{"celsius": 100, "log10_per_second": {"r²SCAN+rVV10": 8.1, "HSE06-D3(BJ)": 7.3, "rev-vdW-DF2": 8.1, "RPBE": 6.6, "ωB97M-V": 7.6}, "spread_in_decades": 0.8}, {"celsius": 200, "log10_per_second": {"r²SCAN+rVV10": 8.9, "HSE06-D3(BJ)": 8.3, "rev-vdW-DF2": 8.9, "RPBE": 7.7, "ωB97M-V": 8.5}, "spread_in_decades": 0.6}, {"celsius": 300, "log10_per_second": {"r²SCAN+rVV10": 9.4, "HSE06-D3(BJ)": 8.9, "rev-vdW-DF2": 9.4, "RPBE": null, "ωB97M-V": 9.1}, "spread_in_decades": 0.5}, {"celsius": 400, "log10_per_second": {"r²SCAN+rVV10": 9.8, "HSE06-D3(BJ)": 9.3, "rev-vdW-DF2": 9.8, "RPBE": null, "ωB97M-V": 9.5}, "spread_in_decades": 0.5}]}]}, "states": {"about": "All of these are r²SCAN+rVV10's, unless a key names another method. An atom's number is its place in the cell, and a bonded neighbour is any atom within about 1.3 times the sum of the covalent radii, which at a saddle can be a mere contact. Energies count from the surface before the step, with any arriving gas far away. An imaginary wavenumber is from DFT's curvature along a direction that the optimiser's model gave, so its size is a lower limit. Stiff vibrations are the harmonic ones above 1300 cm⁻¹, of the atoms around the reacting bonds alone. A slab's gap and edges are those of the whole thin slab at its k-points, surface states and underside included, so they aren't the material's own. Where a molecule has no bound empty level, its LUMO is a state of its box. The dipole is the whole cell's, and is positive where its positive end is on top.", "in_order": [{"state": "the surface before the step", "is": "a minimum", "lengths_Å": {"W159–F163": 1.89}, "bonded_neighbours_Å": {"W159": "N151 1.79, F160 1.88, F163 1.89, F161 1.90, F162 1.90, F164 1.92", "F163": "W159 1.89"}, "bader_charges_e": {"W159": 3.26, "F163": -0.67}, "gap_eV": {"r²SCAN+rVV10": 2.49, "HSE06-D3(BJ)": 3.51}, "band_edges_from_the_vacuum_eV": {"r²SCAN+rVV10": {"highest_filled": -6.2, "lowest_empty": -3.71}, "HSE06-D3(BJ)": {"highest_filled": -6.84, "lowest_empty": -3.33}}, "dipole_e_Å": -0.86}, {"state": "the arriving gas", "is": "a molecule of NH₃", "lengths_Å": {"N165–H166": 1.01}, "stiff_vibrations_per_cm": [1669, 1671, 3476, 3592, 3593], "bonded_neighbours_Å": {"N165": "H167 1.01, H166 1.01, H168 1.01", "H166": "N165 1.01"}, "bader_charges_e": {"N165": -1.05, "H166": 0.35}, "homo_lumo_gap_eV": {"r²SCAN+rVV10": 6.23, "HSE06-D3(BJ)": 6.76}}, {"state": "the adsorbed complex", "is": "a minimum off the path, the lowest that was found with the gas whole, which may lie at another site", "energy_eV": -0.48, "lengths_Å": {"N165–H166": 1.02, "H166–F164": 2.1, "N165–H147": 2.18}, "stiff_vibrations_per_cm": [1667, 1688, 3418, 3523, 3561], "bonded_neighbours_Å": {"H147": "N143 1.02", "F164": "W159 1.95", "N165": "H168 1.01, H167 1.02, H166 1.02", "H166": "N165 1.02"}, "bader_charges_e": {"H147": 0.44, "F164": -0.71, "N165": -1.1, "H166": 0.42, "sum over the atoms from the gas": 0.03}, "gap_eV": {"r²SCAN+rVV10": 2.18, "HSE06-D3(BJ)": 3.21}, "dipole_e_Å": -0.5}, {"state": "the path's start", "is": "a minimum", "energy_eV": -0.42, "lengths_Å": {"W159–N165": 2.25, "N165–H166": 1.01, "W159–F163": 2.01, "H166–F163": 2.12}}, {"state": "saddle 1", "is": "a saddle", "energy_eV": 0.31, "lengths_Å": {"W159–N165": 2.15, "N165–H166": 1.07, "W159–F163": 3.1, "H166–F163": 1.5}, "angles_deg": {"H166–N165–W159": 97, "F163–W159–N165": 54}, "imaginary_wavenumber_per_cm": 87, "stiff_vibrations_per_cm": [1591, 1638, 2578, 3434, 3571], "bonded_neighbours_Å": {"W159": "N151 1.77, N165 2.15, F160 1.88, F162 1.89, F161 1.90, F164 1.92", "F163": "none", "N165": "H167 1.01, H168 1.02, H166 1.07, W159 2.15", "H166": "N165 1.07"}, "bader_charges_e": {"W159": 3.14, "F163": -0.81, "N165": -1.21, "H166": 0.55}, "gap_eV": {"r²SCAN+rVV10": 2.23, "HSE06-D3(BJ)": 3.24}, "dipole_e_Å": -0.55}, {"state": "intermediate 1", "is": "a minimum", "energy_eV": 0.13, "lengths_Å": {"W159–N165": 2.14, "N165–H166": 1.11, "W159–F163": 3.78, "H166–F163": 1.39}}, {"state": "saddle 2", "is": "a saddle", "energy_eV": 0.14, "lengths_Å": {"W159–N165": 2.1, "N165–H166": 1.2, "W159–F163": 3.63, "H166–F163": 1.23}, "angles_deg": {"H166–N165–W159": 107, "F163–W159–N165": 40}, "imaginary_wavenumber_per_cm": 105, "stiff_vibrations_per_cm": [1425, 1572, 1623, 3456, 3561], "bonded_neighbours_Å": {"W159": "N151 1.78, N165 2.10, F160 1.87, F162 1.89, F161 1.90, F164 1.93", "F163": "H166 1.23", "N165": "H167 1.01, H168 1.02, H166 1.20, W159 2.10", "H166": "N165 1.20, F163 1.23"}, "bader_charges_e": {"W159": 3.15, "F163": -0.79, "N165": -1.24, "H166": 0.6}, "gap_eV": {"r²SCAN+rVV10": 2.02, "HSE06-D3(BJ)": 3.02}, "dipole_e_Å": -0.61}, {"state": "the path's end", "is": "a minimum", "energy_eV": 0.07, "lengths_Å": {"W159–N165": 2.01, "N165–H166": 1.58, "W159–F163": 3.58, "H166–F163": 0.99}, "stiff_vibrations_per_cm": [1545, 2664, 3472, 3586], "bonded_neighbours_Å": {"W159": "N151 1.79, N165 2.01, F160 1.89, F162 1.90, F164 1.93, F161 1.93", "F163": "H166 0.99", "N165": "H167 1.01, H168 1.02, W159 2.01", "H166": "F163 0.99"}, "bader_charges_e": {"W159": 3.15, "F163": -0.78, "N165": -1.25, "H166": 0.69}, "gap_eV": {"r²SCAN+rVV10": 2.63, "HSE06-D3(BJ)": 3.62}, "dipole_e_Å": -0.71}, {"state": "the surface after the step", "is": "a minimum", "lengths_Å": {"W159–N165": 1.95}, "stiff_vibrations_per_cm": [1543, 3508, 3618], "bonded_neighbours_Å": {"W159": "N151 1.79, N165 1.95, F162 1.90, F160 1.92, F164 1.93, F161 1.96", "N165": "H167 1.01, H168 1.01, W159 1.95"}, "bader_charges_e": {"W159": 3.14, "N165": -1.2}, "gap_eV": {"r²SCAN+rVV10": 3.32, "HSE06-D3(BJ)": 4.3}, "band_edges_from_the_vacuum_eV": {"r²SCAN+rVV10": {"highest_filled": -6.05, "lowest_empty": -2.73}, "HSE06-D3(BJ)": {"highest_filled": -6.68, "lowest_empty": -2.39}}, "dipole_e_Å": -0.74}, {"state": "the leaving gas", "is": "a molecule of HF", "lengths_Å": {"H166–F163": 0.92}, "stiff_vibrations_per_cm": [4092], "bonded_neighbours_Å": {"F163": "H166 0.92", "H166": "F163 0.92"}, "bader_charges_e": {"F163": -0.72, "H166": 0.72}, "homo_lumo_gap_eV": {"r²SCAN+rVV10": 9.74, "HSE06-D3(BJ)": 10.74}}]}, "structures": {"about": "Positions in Å of the reacting groups and the atoms that hold them, with the vacuum along +z. The slab is periodic in its plane, so two bonded atoms may be printed a cell apart. The minima and saddles are r²SCAN+rVV10's.", "the path's start": "N151 0.12 5.20 14.35; W159 0.01 5.58 16.10; F160 0.01 7.51 15.98; F161 -1.85 6.12 16.05; F162 -1.02 4.01 16.57; F163 1.93 6.15 15.96; F164 0.36 5.78 17.98; N165 1.36 3.84 16.54; H166 2.33 4.14 16.51; H167 1.13 3.56 17.49; H168 1.25 3.04 15.92", "saddle 1": "N151 0.13 5.22 14.39; W159 -0.25 5.40 16.11; F160 -0.05 7.27 16.08; F161 -2.10 5.85 16.05; F162 -1.03 3.71 16.44; F163 2.64 6.38 15.62; F164 0.13 5.67 17.97; N165 1.54 4.28 16.45; H166 2.24 5.05 16.19; H167 1.63 4.01 17.42; H168 1.67 3.47 15.83", "saddle 2": "N151 0.17 5.24 14.41; W159 -0.24 5.18 16.13; F160 0.03 7.00 16.47; F161 -2.10 5.54 16.08; F162 -0.63 3.32 16.11; F163 3.01 6.73 15.69; F164 -0.26 4.97 18.05; N165 1.79 4.81 16.51; H166 2.39 5.81 16.20; H167 1.96 4.56 17.48; H168 2.25 4.14 15.90", "the path's end": "N151 0.16 5.25 14.39; W159 -0.28 5.27 16.12; F160 0.09 7.11 16.35; F161 -2.11 5.86 16.02; F162 -1.04 3.54 16.12; F163 3.00 6.71 16.03; F164 -0.33 5.20 18.05; N165 1.59 4.64 16.54; H166 2.41 5.98 16.34; H167 1.78 4.33 17.48; H168 2.17 4.15 15.86"}, "run_times": ["search for the lowest product with the learned potential PET-MAD and D3(BJ), 2 runs (166 to 168 atoms): 605 to 754 s each on 16 vCPUs (Intel Xeon).", "first guesses at the step's saddles with the learned potential PET-MAD and D3(BJ), 2 runs (166 to 168 atoms): 489 to 1,091 s each on 16 vCPUs (AMD EPYC, Intel Xeon).", "relaxations with a learned potential, and not DFT, 3 runs (164 to 168 atoms): 22 to 77 s each on one shared H100.", "checks of the proposed structures with the learned potential PET-MAD and D3(BJ), 3 runs (166 to 168 atoms): 39 to 597 s each on 8 vCPUs (AMD EPYC).", "r²SCAN+rVV10 relaxation in our DFT code, with the learned potential PET-MAD choosing the steps, 14 runs (159 to 168 atoms): 34 to 122 s each on 16 vCPUs (AMD EPYC, Intel Xeon).", "r²SCAN+rVV10 single point in our DFT code, with a search for lower electronic states, 19 runs (159 to 168 atoms): 52 to 190 s each on 16 vCPUs (AMD EPYC).", "r²SCAN+rVV10 relaxation of a molecule in our DFT code, with the learned potential PET-MAD choosing the steps, 3 runs (2 to 7 atoms): 14 to 25 s each on 8 vCPUs (AMD EPYC).", "r²SCAN+rVV10 single point of a molecule in our DFT code, with a search for lower electronic states, 3 runs (2 to 7 atoms): 12 to 31 s each on 8 vCPUs (AMD EPYC, Intel Xeon).", "search for the step's paths with the learned potential PET-MAD and D3(BJ) (168 atoms): 9,013 s on 16 vCPUs (Intel Xeon).", "searches for saddles and their ends with a learned potential, and not DFT, 3 runs (168 atoms): 31 to 567 s each on one shared H100.", "turning groups about their bonds, with no energies: 3 s on 4 vCPUs (AMD EPYC).", "r²SCAN+rVV10 search for saddles and their ends in our DFT code, with the learned potential PET-MAD choosing the steps (168 atoms): 2,456 s on 16 vCPUs (AMD EPYC).", "rev-vdW-DF2 single point in our DFT code, with a search for lower electronic states, 2 runs (164 to 166 atoms): 61 to 71 s each on 16 vCPUs (AMD EPYC).", "RPBE single point in our DFT code, with a search for lower electronic states, 2 runs (164 to 166 atoms): 37 to 39 s each on 16 vCPUs (AMD EPYC).", "HSE06-D3(BJ) single point in our DFT code, with a search for lower electronic states, 2 runs (164 to 166 atoms): 13 to 23 s each on one H200.", "ωB97M-V single point in our DFT code, with a search for lower electronic states, 2 runs (164 to 166 atoms): 31 to 43 s each on one H200.", "rev-vdW-DF2 single point of a molecule in our DFT code, with a search for lower electronic states, 2 runs (2 to 4 atoms): 18 to 20 s each on 8 vCPUs (AMD EPYC).", "RPBE single point of a molecule in our DFT code, with a search for lower electronic states, 2 runs (2 to 4 atoms): 10 to 12 s each on 8 vCPUs (AMD EPYC).", "HSE06-D3(BJ) single point of a molecule in our DFT code, with a search for lower electronic states, 2 runs (2 to 4 atoms): 18 to 19 s each on 8 vCPUs (AMD EPYC).", "ωB97M-V single point of a molecule in our DFT code, with a search for lower electronic states, 2 runs (2 to 4 atoms): 55 to 61 s each on 8 vCPUs (AMD EPYC, Intel Xeon).", "rev-vdW-DF2 single points on 5 structures in our DFT code, with a search for lower electronic states (168 atoms): 271 s on 16 vCPUs (AMD EPYC).", "RPBE single points on 5 structures in our DFT code, with a search for lower electronic states (168 atoms): 198 s on 16 vCPUs (AMD EPYC).", "HSE06-D3(BJ) single points on 5 structures in our DFT code, with a search for lower electronic states (168 atoms): 81 s on one H100.", "ωB97M-V single points on 5 structures in our DFT code, with a search for lower electronic states (168 atoms): 222 s on one H200.", "r²SCAN+rVV10 force constants by finite differences in our DFT code, 6 runs (164 to 168 atoms): 439 to 778 s each on 16 vCPUs (AMD EPYC).", "r²SCAN+rVV10 force constants by finite differences in our DFT code, 2 runs (2 to 4 atoms): 45 to 80 s each on 8 vCPUs (AMD EPYC)."]}